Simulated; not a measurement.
{"conductor": "IrAl (CsCl type)", "boundary": "Σ35 (513)[11-2] symmetric tilt boundary", "disorientation_deg": 34.0, "series": ["The resistance of grain boundaries in IrAl (CsCl type): symmetric tilt about [11-2]", "The resistance of the Σ35 (513)[11-2] symmetric tilt boundary in cubic conductors"], "method": "Landauer transmission at zero bias between two semi-infinite perfect crystals, from plane-wave PAW DFT in our DFT code, in r²SCAN, PBEsol, LAK (the meta-GGA of Lebeda, Aschebrock and Kümmel) and PBEsol+SOC (with spin–orbit coupling), all on one structure. The junction's potential comes from a slab of 190 atoms, with about 15 Å or more of each crystal, k-points that span 57 Å or more, Fermi–Dirac occupations at 300 K and no search for lower electronic states. Each crystal's potential comes from a bulk run of its own. The plane waves fade out smoothly around 570 eV in r²SCAN, 330 eV in PBEsol, 570 eV in LAK and 330 eV in PBEsol+SOC. The conductance per area, G, is averaged over the electrons' energies at 300 K, with the atoms at rest, and is summed over 1,642 inequivalent k-points in r²SCAN, which the program refined. With G₁ and G₂ the perfect crystals' ballistic conductances, the specific resistance is 1/G − (1/G₁ + 1/G₂)/2, a formula that takes the arriving electrons' directions to be randomised. 1 fΩ m² is 10⁻¹⁵ Ω m². In r²SCAN, PBEsol, LAK and PBEsol+SOC we left out the program's second self-consistent run, at 300 K and on refined k-points.", "structure_found_by": "The clean boundary is flat, ordered and at 0 K. 2,810 trials on interatomic potentials, ranked by the learned potential PET-MAD, proposed its forms, at the crystal's own composition. r²SCAN relaxed the best in a periodic bicrystal, whose boundaries are about 13 Å apart, and this is the lowest that ended soundly, or the simplest that ties with it. It was then set between two perfect crystals at r²SCAN's lattice, which were held at the offset of that bicrystal's grains, and r²SCAN relaxed the 19 Å between them again, in a slab with about 7 Å or more of each.", "tests": "On 15 ordered grain boundaries in 11 conductors, 25 Å of each crystal in the slab changed the resistance by at most 0.5%. Relaxing a region about 10 Å thicker around each of those boundaries changed its resistance by at most 2%. As a second code, SIESTA with TBtrans repeated 200 of our smaller ordered boundaries in PBEsol, on the same structures and by the same formula. Of those, 95 had a guest, and 183 were drawn at random. It gave no result on 2 more. Our DFT code's whole resistance differed from SIESTA's by a median 1.3%, and by at most 20%.", "lab_check": "We found no usable measurement of the resistance of a boundary or fault in such a compound. On elemental metals' clean boundaries this method missed its lab check, as in earlier studies, since real polycrystals resisted up to several times as much.", "doubts": ["Some of these results are doubtful; see the notes after them."], "results": {"r²SCAN": {"specific_resistance_fOhm_m2": 8.18, "conductance_per_fOhm_m2": 0.08783, "perfect_crystal's_ballistic_conductance_per_fOhm_m2": 0.312, "percent_of_channels_reflected": 71.8, "program's_estimate_of_the_k_sum's_error_in_the_conductance_percent": 0.8}, "PBEsol": {"specific_resistance_fOhm_m2": 7.39, "conductance_per_fOhm_m2": 0.09579, "perfect_crystal's_ballistic_conductance_per_fOhm_m2": 0.328, "percent_of_channels_reflected": 70.8, "program's_estimate_of_the_k_sum's_error_in_the_conductance_percent": 0.8}, "LAK": {"specific_resistance_fOhm_m2": 9.26, "conductance_per_fOhm_m2": 0.07816, "perfect_crystal's_ballistic_conductance_per_fOhm_m2": 0.283, "percent_of_channels_reflected": 72.4, "program's_estimate_of_the_k_sum's_error_in_the_conductance_percent": 0.8}, "PBEsol+SOC": {"specific_resistance_fOhm_m2": 8.08, "conductance_per_fOhm_m2": 0.08838, "perfect_crystal's_ballistic_conductance_per_fOhm_m2": 0.309, "percent_of_channels_reflected": 71.4, "program's_estimate_of_the_k_sum's_error_in_the_conductance_percent": 0.8}}, "range_across_methods_as_percent_of_their_mean": 22.7, "resistivity_that_one_such_boundary_across_a_line_every_10_nm_would_add_uOhm_cm": {"r²SCAN": 81.8, "PBEsol": 73.9, "LAK": 92.6, "PBEsol+SOC": 80.8}, "copper_calculated_likewise": {"boundary": "Σ5 (210)[001] symmetric tilt boundary", "specific_resistance_fOhm_m2": {"r²SCAN": 0.142, "PBEsol": 0.14, "LAK": 0.146}, "this_boundary's_over_that": {"r²SCAN": 58, "PBEsol": 53, "LAK": 63}}, "the_boundary": {"about": "In r²SCAN, for the clean boundary in the periodic bicrystal. A bond joins unlike atoms within 3.24 Å. An atom is disturbed if its neighbours lie, as a root mean square, over a tenth of the shortest bond from their places in either grain.", "lattice_constants_A": [2.994, 2.994, 2.994], "energy_J_m2": 1.61, "excess_volume_A3_per_A2": 0.54, "repeat's_area_A2": 53.0, "the_boundary's_plane_is": "no mirror or glide plane", "disturbed_atoms_per_nm2": 37.7, "net_bonds_missing_per_nm2": 18.9, "shortest_distances_A": {"bicrystal": {"Al–Al": 2.68, "Al–Ir": 2.41, "Ir–Ir": 2.46}, "bulk": {"Al–Al": 2.99, "Al–Ir": 2.59, "Ir–Ir": 2.99}}}, "its_electrons": {"method": "r²SCAN", "percent_reflected_at_0.15_eV_below_the_Fermi_level_at_it_and_0.15_eV_above": [62, 72, 76], "least_and_most_Bader_charge_e": {"between_the_crystals": {"Al": [2.06, 2.33], "Ir": [-3.14, -1.87]}, "in_the_lower_crystal": {"Ir": -2.32, "Al": 2.33}}}, "structure": {"repeat_in_the_plane_A": [[7.3328, 0.0, 0.0], [-1.2221, 7.2302, 0.0]], "lower_crystal": {"fills_the_heights_below_A": 3.212, "vectors_A": [[7.3328, 0.0, 0.0], [-1.2221, 7.2302, 0.0], [1.2221, 2.6855, 0.506]], "atoms_A": [["Ir", 0.405, 5.002, 4.097], ["Al", 0.405, 6.241, 6.374]]}, "atoms_between_A": [["Al", 5.297, 4.582, 3.332], ["Ir", 6.52, 2.311, 3.594], ["Al", 0.41, 0.038, 3.845], ["Ir", 0.412, 4.992, 4.093], ["Al", 1.634, 2.715, 4.348], ["Ir", 2.86, 0.448, 4.601], ["Al", 2.862, 5.404, 4.857], ["Ir", 4.079, 3.135, 5.1], ["Al", 5.307, 0.863, 5.371], ["Ir", 5.305, 5.81, 5.606], ["Al", 6.525, 3.54, 5.883], ["Ir", 0.412, 1.274, 6.101], ["Al", 0.413, 6.216, 6.367], ["Ir", 1.646, 3.95, 6.604], ["Al", 2.866, 1.69, 6.906], ["Ir", 2.876, 6.634, 7.111], ["Al", 4.101, 4.37, 7.428], ["Ir", 5.309, 2.093, 7.625], ["Al", 5.304, 7.021, 7.908], ["Ir", -0.788, 4.756, 8.136], ["Al", 0.423, 2.504, 8.435], ["Ir", 1.634, 0.214, 8.559], ["Al", 1.668, 5.152, 8.869], ["Ir", 2.889, 2.929, 9.148], ["Al", 4.105, 0.644, 9.426], ["Ir", 4.117, 5.583, 9.676], ["Al", 5.285, 3.303, 10.019], ["Ir", 6.558, 1.003, 10.14], ["Al", -0.769, 6.028, 10.52], ["Ir", 0.485, 3.748, 10.663], ["Al", 1.649, 1.433, 10.82], ["Ir", 1.652, 6.388, 10.969], ["Ir", 3.972, 1.732, 11.693], ["Al", 2.849, 4.159, 11.937], ["Ir", 5.466, 4.581, 12.239], ["Al", 6.562, 2.266, 12.268], ["Al", 4.415, 6.921, 12.317], ["Ir", 2.087, 6.472, 13.397], ["Al", 2.175, 1.575, 13.536], ["Ir", 0.816, 3.83, 13.693], ["Al", -0.416, 6.119, 13.777], ["Ir", 7.04, 1.108, 14.326], ["Al", 5.678, 3.43, 14.503], ["Ir", 4.522, 5.721, 14.789], ["Al", 4.565, 0.819, 14.865], ["Ir", 3.3, 3.009, 15.312], ["Al", 2.079, 5.239, 15.503], ["Ir", 2.111, 0.309, 15.831], ["Al", 0.859, 2.614, 15.977], ["Ir", -0.364, 4.872, 16.281], ["Al", 5.747, 7.125, 16.514], ["Ir", 5.73, 2.199, 16.801], ["Al", 4.51, 4.485, 17.007], ["Ir", 3.306, 6.749, 17.313], ["Al", 3.285, 1.794, 17.507], ["Ir", 2.049, 4.075, 17.831], ["Al", 0.846, 6.336, 18.036], ["Ir", 0.835, 1.385, 18.312], ["Al", -0.391, 3.654, 18.529], ["Ir", 5.732, 5.925, 18.822], ["Al", 5.724, 0.974, 19.042], ["Ir", 4.497, 3.248, 19.317], ["Al", 3.278, 5.523, 19.55], ["Ir", 3.276, 0.566, 19.822], ["Al", 2.051, 2.834, 20.064], ["Ir", 0.826, 5.111, 20.337], ["Al", 0.83, 0.154, 20.57], ["Ir", -0.397, 2.426, 20.83], ["Al", 5.713, 4.696, 21.081], ["Ir", 4.489, 6.974, 21.335], ["Al", 4.488, 2.018, 21.586], ["Ir", 3.268, 4.29, 21.833]], "upper_crystal": {"fills_the_heights_above_A": 21.965, "vectors_A": [[-7.3328, 0.0, 0.0], [1.2221, -7.2302, 0.0], [-1.2221, -2.6855, 0.506]], "atoms_A": [["Ir", 5.706, 2.228, 16.779], ["Al", 5.706, 0.989, 19.056]]}}, "notes_on_the_results": {"doubts": ["In r²SCAN, PBEsol, LAK and PBEsol+SOC: a crystal's potential in the slab strays from its bulk's by over 0.15 eV somewhere, so the slab may be too short.", "In the transmission's longer slab r²SCAN leaves a force of 0.25 eV/Å on a relaxed atom."]}, "run_times": ["r²SCAN relaxation between two leads, in our DFT code (128 atoms): 189 s on 32 vCPUs (AMD EPYC).", "r²SCAN transmission in our DFT code, in which at least one calculation stopped for want of memory (190 atoms): 993 s on 32 vCPUs (Intel Xeon).", "r²SCAN transmission in our DFT code (190 atoms): 17,074 s on 32 vCPUs (Intel Xeon).", "PBEsol transmission in our DFT code (190 atoms): 13,364 s on 32 vCPUs (AMD EPYC 9755).", "LAK transmission in our DFT code, in which at least one calculation stopped for want of memory (190 atoms): 467 s on 32 vCPUs (AMD EPYC).", "LAK transmission in our DFT code (190 atoms): 789 s on one H100.", "PBEsol+SOC transmission in our DFT code (190 atoms): 2,333 s on one H100."]}